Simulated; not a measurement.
{"formula": "BaCoP", "space_group": "P4/nmm", "property": "magnetic moments under pressure", "method": {"name": "r²SCAN+rVV10, from cells of slightly less and more volume with the shape and atoms relaxed, at 0 K", "program": "dft", "known_error": "In our tests of r²SCAN on three strongly magnetic metals, the net moment's fall with pressure was within 12% of the measured one in two of them, but three times too small in YFe₂, and in 29 crystals whose d ln m/d ln V was 1 or more, another meta-GGA found no magnetic order in half, and typically differed by a factor of two in the rest."}, "notes": ["Its molecules, chains or layers are only weakly bound to one another, so the modulus, and any slope per GPa, is rough.", "The remaining notes are on the crystal's structure and ground state.", "r²SCAN puts the magnetic metals Cr, Fe and Co too low in energy beside many of their compounds, so one that has been made can seem unstable, most of all where that element is among its competing phases.", "r²SCAN+rVV10 can give a metal moments that are too large, or that the real one lacks, and can choose the wrong order."], "caution": "The crystal's structure or ground state is in some doubt; see the notes after the results.", "structure": {"origin_choice": 2, "cell": {"a": 3.862, "c": 9.831}, "sites": [["Ba", "2c", 0.25, 0.25, 0.2836], ["Co", "2a", 0.75, 0.25, 0], ["P", "2c", 0.25, 0.25, 0.8891]], "relaxed_in": "r²SCAN+rVV10", "starting_structure": "a calculated one from the Alexandria database"}, "values": {"log_moment_slope_with_log_volume": 0.8, "hydrostatic_bulk_modulus_GPa": 31.9}, "ground_state": {"method": "r²SCAN+rVV10", "program": "dft", "energy_above_hull_meV_per_atom": 74, "magnetic_order": "antiferromagnetic", "kind_of_order_is_decided_in_this_method": false}, "notes_on_the_results": {"notes": ["With 2% less and more volume (steps of 0.02 in ln V), and the shape and atoms relaxed, in the same magnetic order, the pressure changes by +0.67 and −0.60 GPa, which is a bulk modulus of 31.9 GPa. Each 1% of volume changes a by 0.20% and c by 0.59%.", "The integral of the spin density's size, which is 0.27 μB per atom, changes by −1.65% when squeezed and by +1.55% when stretched, so d ln m/d ln V is 0.80.", "The remaining notes are on the crystal's structure and ground state.", "Another structure of this formula, one from OQMD in space group Cmce, lies 32 meV per atom below the crystal.", "The magnetic order is undecided, since the lowest states are too close to rank with confidence."]}, "run_times": {"this_property": ["r²SCAN+rVV10 relaxation in a fixed cell, 5 runs (12 atoms, 324 k-points, spin-polarised): from 13 s (1 step) to 21 s (2 steps) on 16 vCPUs (AMD EPYC), summing to 89 s."]}}